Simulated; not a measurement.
{"formula": "La3Mg2Al", "space_group": "P-3m1", "property": "optical response and colour of a metal", "method": {"name": "r²SCAN", "program": "dft", "known_error": "In our tests on 21 metals, its reflectance near 633 nm missed the measured one by 4 percentage points in the median, but by 19 to 28 in copper, TiN and AuAl₂, and in an earlier test by 38 in VN."}, "notes": ["The spectrum is that of independent particles, without local fields or spin–orbit coupling. The free electrons' damping isn't calculated, but taken as 0.1 eV. The transitions between bands are smeared by 0.1 eV, and their lifetimes, which would smooth peaks and dips, are left out.", "A reflectance is a flat surface's at normal incidence, and the colour is that of its mirror reflection in daylight. They and ε are means over polarisations. The film is free-standing and has that mean ε, and the sunlight is AM1.5G. The sphere is far smaller than the wavelength, and a value for a range is a mean over photon energy.", "r²SCAN misplaces the f levels of La, so the transitions from or to them are unreliable.", "The lowest plasmon is taken as the first energy at which ε₁ rises through zero with an ε₂ under 2, or under 5 if that zero is sharp. The strongest peak of energy loss can lie far higher."], "values": {"unscreened_plasma_energy_of_free_electrons_eV": 3.0, "polarisation_of_plasmon_and_onset": "none, as they are those of the mean ε", "lowest_plasmon_eV": 4.95, "interband_onset_eV": null, "width_of_clear_window_above_plasmon_eV": 0.0, "reflectance_percent": {"450 nm": 59, "550 nm": 59, "633 nm": 58, "650 nm": 58}, "permittivity_at_633_nm": {"ε1": -2.7, "ε2": 23}, "interband_ε2": {"0.5 eV": 35, "0.75 eV": 21, "1 eV": 31, "1.25 eV": 36, "1.5 eV": 32, "2 eV": 22, "3 eV": 12, "5 eV": 3.6}, "plasmonic_quality_−ε1/ε2_at_633_nm": 0.12, "colour_CIELAB": {"L*": 82, "a*": -2, "b*": 0, "C*": 2}, "sunlight_absorbed_by_an_opaque_piece_percent": 41, "daylight_through_a_10_nm_film_percent": 21, "width_of_hyperbolic_range_eV": 0.0, "absorption_of_a_small_sphere_in_water_um2_per_um3": {"400 to 700 nm": 16, "700 to 1350 nm": 4.2}, "mean_interband_ε2_from_800_to_2500_nm": 29}, "structure": {"cell": {"a": 5.533, "c": 6.777}, "sites": [["La", "1a", 0, 0, 0], ["La", "2d", "1/3", "2/3", 0.345], ["Mg", "2d", "1/3", "2/3", 0.8468], ["Al", "1b", 0, 0, 0.5]], "relaxed_in": "r²SCAN", "starting_structure": "a calculated one from the Alexandria database"}, "ground_state": {"method": "r²SCAN", "program": "dft", "energy_above_hull_meV_per_atom": 25, "magnetic_order": "none"}, "notes_on_the_results": {"notes": ["The mean ε₁ first rises through zero at 0.66 eV, but with an ε₂ of 25 that is too damped to count as a plasmon. The lowest zero that is sharp, or has little loss, is the plasmon at 4.95 eV. By axis, the lowest plasmons are: 4.99 eV (a zero at 0.66 eV is too damped) across c and 4.91 eV (a zero at 0.65 eV is too damped) along c.", "Up to 8 eV, the mean ε₂ of the transitions between bands has local peaks of 36 at 1.2 eV and 5.8 at 5.3 eV. It is already over 1 at 0.3 eV, the lowest energy that is looked at, so no onset is given. It is over 1 at the plasmon, so no clear window, in which it would stay under 1, opens there.", "Between 0.5 and 5 eV, a small sphere of it in water absorbs with its most prominent peak at 4.64 eV, where its cross-section for each volume is 134 μm² per μm³ and ε is −2.5 + 3.4i for the polarisation that absorbs most. The sphere's plasmon needs ε₁ near −3.5 and a small ε₂.", "From 4.91 eV to 4.98 eV, ε₁ is negative for one polarisation and positive for another, and that is the widest of several such stretches. But to count as hyperbolic it has to be larger in size than ε₂ in both, and no such range is 0.05 eV wide. Within that stretch it comes nearest at 4.94 eV, where ε is −0.40 + 3.2i across c and 0.38 + 3.1i along c."]}, "run_times": {"this_property": ["r²SCAN single point with independent-particle optics (6 atoms, 448 k-points, 115 bands, k·p interpolation between the k-points): 56 s on 4 vCPUs (AMD EPYC)."]}}